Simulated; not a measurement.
{"material": "TaNi₂ on ZnTe(110)", "family": "metallic compounds on III–V and II–VI semiconductors", "design": {"semiconductor": "ZnTe", "face": "(110)", "contact": "TaNi2"}, "name": "TaNi₂ on ZnTe(110)", "semiconductor": "ZnTe", "semiconductor_face": "(110)", "contact": "TaNi2", "contact_structure": "relaxed from COD 1522278", "contact_space_group": "I4/mmm", "spin": "none, so any magnetic order is left out", "terminating_element": null, "segregated_element": null, "method": "Periodic cells of alternating semiconductor and contact, each with two interfaces and its own orientation of the contact, which takes the strain. The learned potential PET-MAD chose each cell's endings and arrangement. Our DFT code then relaxed all but the semiconductor's middle in r²SCAN (PAW, 480 eV). A barrier joins r²SCAN's Fermi level to the bulk's HSE06 band edges through the electrostatic potential in that middle, with spin–orbit coupling in the valence edge. It and the interface energy are means of the cell's two interfaces. The interface energy is against the bulk semiconductor and the strained contact, whose strain energy is the learned potential's, at the chemical potentials given, which are in the middle of any range that is left free, and against the pure element for any added atoms. That with no reservoir has each cell at the potentials that favour it least, of those that the two crystals allow. A relaxation has settled once its forces are under 0.12 eV/Å and the next step promises under 0.03 eV, or once they are under 0.35 eV/Å and two steps have gained under 0.03 eV.", "check_against_measurements": {"summary": "This method failed its comparison with measurements on such contacts. Against 47 published barriers of cleanly laid contacts on III–V crystals, nearly all pure metals and two on an antimony-covered face, it was 0.30 eV off (root mean square), and 0.19 eV too low on average. The difference between two contacts on one crystal was 0.22 eV off, which is worse than the 0.17 eV of predicting none, though the difference between two semiconductors under one metal did beat that. These compounds, the ordered alloys and interface energies are unchecked. So these values are this method's, and aren't known to be a real contact's.", "properties": {}}, "notes": ["every interface is clean and at 0 K; the search lets the outer 3 to 4 Å of each crystal mix, which for a reactive metal can take up most or all of the contact, as that may be only 11 Å thick", "the search is short and can miss the lowest arrangement, and the barriers have no image lowering or band bending", "the k-mesh is shifted to leave out the zone's centre, so states at a band's very edge aren't sampled; a negative barrier means that the Fermi level lies in the band, and its size is rough", "VASP supplied the band edges' small steps from the k-mesh to the true extrema, and the spin–orbit shift", "the comparison with measurements above has no II–VI crystal; in a separate one, electron barriers on ZnS, ZnTe and CdTe were nearly 0.4 eV too low"], "electron_barrier_eV": 1.05, "hole_barrier_eV": 0.9, "hse06_band_gap_eV": 1.96, "interface_energy_J_per_m2": 1.19, "interface_energy_with_no_reservoir_J_per_m2": 1.45, "values_are": "means over the cells", "cells_without_a_result": 0, "barrier_standard_error_eV": 0.18, "barrier_standard_error_is": "from these cells' scatter", "chemical_potentials_against_the_elements_eV": {"Zn": -0.57, "Te": -0.57, "Ta": -0.48, "Ni": -0.24}, "cells": [{"contact_face": "(101)", "contact_strains_percent": [2.5, -2.8], "area_angstrom2": 52.9, "formula": "Ni40Ta16Te28Zn26", "electron_barrier_eV": 1.36, "hole_barrier_eV": 0.6, "interface_energy_J_per_m2": 1.13, "k_mesh": [4, 4, 1], "largest_force_eV_per_angstrom": 0.076, "relaxation_settled": true, "thickest_mixed_layer_angstrom": 0.0, "contact_atoms": 56, "contact_atoms_over_3.6_angstrom_from_the_semiconductors": 32, "structure_from_the_learned_potential": {"lattice_angstrom": [[0.0, 6.115, 0.0], [-8.647, 0.0, 0.0], [-3.72, -1.531, 42.038]], "species": ["Ni", "Ni", "Ni", "Ni", "Ta", "Ta", "Ta", "Ta", "Ni", "Ni", "Ni", "Ni", "Ni", "Ni", "Ni", "Ni", "Te", "Zn", "Zn", "Te", "Te", "Te", "Zn", "Te", "Zn", "Zn", "Te", "Zn", "Te", "Te", "Zn", "Te", "Te", "Zn", "Zn", "Te", "Te", "Zn", "Zn", "Te", "Te", "Zn", "Zn", "Te", "Te", "Zn", "Zn", "Te", "Te", "Zn", "Zn", "Te", "Te", "Zn", "Zn", "Zn", "Te", "Te", "Zn", "Te", "Zn", "Zn", "Te", "Zn", "Te", "Te", "Te", "Zn", "Zn", "Te", "Ni", "Ni", "Ni", "Ni", "Ni", "Ni", "Ni", "Ni", "Ta", "Ta", "Ta", "Ta", "Ni", "Ni", "Ni", "Ni", "Ni", "Ni", "Ni", "Ni", "Ta", "Ta", "Ta", "Ta", "Ni", "Ni", "Ni", "Ni", "Ni", "Ni", "Ni", "Ni", "Ta", "Ta", "Ta", "Ta", "Ni", "Ni", "Ni", "Ni"], "cartesian_positions_angstrom": [[-5.681, 2.289, -17.655], [-1.378, 3.855, -17.581], [-1.368, 0.756, -17.612], [-5.711, 5.346, -17.533], [-3.213, 2.275, -16.641], [-3.209, 5.359, -16.572], [-7.543, 0.8, -16.602], [-7.54, 3.81, -16.584], [-5.092, 3.662, -15.689], [-0.758, 5.45, -15.664], [-0.769, 2.269, -15.682], [-5.1, 0.867, -15.663], [-6.903, 5.391, -14.733], [-2.587, 3.738, -14.698], [-2.642, 0.859, -14.638], [-6.98, 2.252, -14.57], [-4.461, 5.244, -13.842], [-0.173, 0.809, -13.77], [-4.488, 2.282, -13.72], [-0.122, 3.935, -13.757], [-2.205, 1.603, -11.989], [-6.446, 1.682, -11.913], [-4.341, 0.25, -11.297], [-0.003, 4.775, -9.912], [-6.637, 3.17, -9.66], [-1.999, 3.158, -9.662], [-4.318, 4.496, -9.574], [-8.649, 6.048, -7.614], [-6.514, 1.533, -7.578], [-2.138, 1.531, -7.582], [-4.324, 0.056, -7.506], [-4.324, 4.586, -5.405], [0.0, 4.586, -5.405], [-2.162, 3.057, -5.405], [-6.486, 3.057, -5.405], [-2.162, 1.529, -3.243], [-6.486, 1.529, -3.243], [0.0, 0.0, -3.243], [-4.324, 0.0, -3.243], [0.0, 4.586, -1.081], [-4.324, 4.586, -1.081], [-6.486, 3.057, -1.081], [-2.162, 3.057, -1.081], [-6.486, 1.529, 1.081], [-2.162, 1.529, 1.081], [-4.324, 0.0, 1.081], [0.0, 0.0, 1.081], [-4.324, 4.586, 3.243], [0.0, 4.586, 3.243], [-2.162, 3.057, 3.243], [-6.486, 3.057, 3.243], [-2.162, 1.529, 5.405], [-6.486, 1.529, 5.405], [0.0, 0.0, 5.405], [-4.324, 0.0, 5.405], [-6.483, 3.112, 7.508], [-4.292, 4.585, 7.576], [-0.025, 4.585, 7.581], [-2.158, 2.986, 7.616], [-6.485, 1.433, 9.571], [-0.154, 0.097, 9.665], [-4.17, 0.106, 9.658], [-2.157, 1.709, 9.912], [-6.462, 3.308, 11.289], [-4.361, 4.742, 11.916], [-8.604, 4.653, 11.985], [-2.039, 0.889, 13.756], [-6.332, 5.35, 13.718], [-2.003, 3.877, 13.764], [-6.354, 2.192, 13.838], [-3.838, 5.326, 14.567], [-8.174, 3.925, 14.632], [-8.231, 0.7, 14.711], [-3.913, 2.341, 14.732], [-5.712, 3.933, 15.653], [-1.41, 2.412, 15.663], [-1.398, 5.326, 15.68], [-5.723, 0.613, 15.695], [-7.604, 2.317, 16.576], [-3.271, 3.865, 16.602], [-3.276, 0.762, 16.582], [-7.602, 5.335, 16.64], [-5.104, 2.309, 17.537], [-0.801, 3.82, 17.625], [-0.788, 0.807, 17.569], [-5.133, 5.341, 17.652], [-6.967, 0.836, 18.54], [-2.654, 2.271, 18.56], [-6.976, 3.761, 18.586], [-2.641, 5.399, 18.558], [-4.492, 0.779, 19.546], [-0.179, 2.289, 19.562], [-4.487, 3.818, 19.544], [-0.161, 5.372, 19.54], [-2.016, 0.763, 20.553], [-6.347, 2.269, 20.561], [-2.012, 3.843, 20.502], [-6.332, 5.387, 20.49], [-8.203, 0.743, 21.56], [-3.864, 2.306, 21.501], [-8.187, 3.85, 21.468], [-3.877, 5.351, 21.517], [-5.724, 0.769, 22.498], [-1.389, 2.309, 22.487], [-5.712, 3.827, 22.473], [-1.406, 5.338, 22.495], [-3.244, 0.799, 23.473], [-7.563, 2.364, 23.47], [-3.232, 3.804, 23.486], [-7.562, 5.28, 23.484]]}, "structure_relaxed_in_r2scan": {"lattice_angstrom": [[0.0, 6.115, 0.0], [-8.647, 0.0, 0.0], [-3.73, -1.526, 42.017]], "species": ["Ni", "Ni", "Ni", "Ni", "Ta", "Ta", "Ta", "Ta", "Ni", "Ni", "Ni", "Ni", "Ni", "Ni", "Ni", "Ni", "Te", "Zn", "Zn", "Te", "Te", "Te", "Zn", "Te", "Zn", "Zn", "Te", "Zn", "Te", "Te", "Zn", "Te", "Te", "Zn", "Zn", "Te", "Te", "Zn", "Zn", "Te", "Te", "Zn", "Zn", "Te", "Te", "Zn", "Zn", "Te", "Te", "Zn", "Zn", "Te", "Te", "Zn", "Zn", "Zn", "Te", "Te", "Zn", "Te", "Zn", "Zn", "Te", "Zn", "Te", "Te", "Te", "Zn", "Zn", "Te", "Ni", "Ni", "Ni", "Ni", "Ni", "Ni", "Ni", "Ni", "Ta", "Ta", "Ta", "Ta", "Ni", "Ni", "Ni", "Ni", "Ni", "Ni", "Ni", "Ni", "Ta", "Ta", "Ta", "Ta", "Ni", "Ni", "Ni", "Ni", "Ni", "Ni", "Ni", "Ni", "Ta", "Ta", "Ta", "Ta", "Ni", "Ni", "Ni", "Ni"], "cartesian_positions_angstrom": [[-5.687, 2.266, -17.605], [-1.368, 3.833, -17.589], [-1.368, 0.787, -17.57], [-5.703, 5.362, -17.556], [-3.203, 2.274, -16.604], [-3.183, 5.357, -16.581], [-7.537, 0.804, -16.583], [-7.51, 3.818, -16.59], [-5.057, 3.72, -15.71], [-0.728, 5.41, -15.69], [-0.743, 2.328, -15.68], [-5.071, 0.799, -15.67], [-6.877, 5.392, -14.725], [-2.555, 3.774, -14.675], [-2.585, 0.822, -14.637], [-6.916, 2.266, -14.577], [-4.45, 5.243, -13.828], [-0.148, 0.828, -13.836], [-4.47, 2.268, -13.79], [-0.087, 3.953, -13.75], [-2.275, 1.659, -12.014], [-6.525, 1.609, -11.932], [-4.358, 0.26, -11.276], [-0.024, 4.781, -9.9], [-6.671, 3.152, -9.705], [-2.027, 3.184, -9.645], [-4.354, 4.494, -9.569], [-8.656, 6.046, -7.612], [-6.53, 1.539, -7.587], [-2.147, 1.527, -7.583], [-4.344, 0.06, -7.511], [-4.324, 4.586, -5.405], [0.0, 4.586, -5.405], [-2.162, 3.057, -5.405], [-6.486, 3.057, -5.405], [-2.162, 1.529, -3.243], [-6.486, 1.529, -3.243], [0.0, 0.0, -3.243], [-4.324, 0.0, -3.243], [0.0, 4.586, -1.081], [-4.324, 4.586, -1.081], [-6.486, 3.057, -1.081], [-2.162, 3.057, -1.081], [-6.486, 1.529, 1.081], [-2.162, 1.529, 1.081], [-4.324, 0.0, 1.081], [0.0, 0.0, 1.081], [-4.324, 4.586, 3.243], [0.0, 4.586, 3.243], [-2.162, 3.057, 3.243], [-6.486, 3.057, 3.243], [-2.162, 1.529, 5.405], [-6.486, 1.529, 5.405], [0.0, 0.0, 5.405], [-4.324, 0.0, 5.405], [-6.465, 3.118, 7.512], [-4.278, 4.596, 7.587], [-0.015, 4.584, 7.583], [-2.152, 2.987, 7.613], [-6.454, 1.438, 9.57], [-0.133, 0.126, 9.646], [-4.138, 0.094, 9.705], [-2.137, 1.722, 9.901], [-6.451, 3.319, 11.276], [-4.288, 4.671, 11.935], [-8.535, 4.716, 12.016], [-2.077, 0.903, 13.757], [-6.34, 5.326, 13.796], [-2.008, 3.888, 13.834], [-6.359, 2.196, 13.835], [-3.891, 5.314, 14.584], [-8.22, 3.879, 14.644], [-8.256, 0.727, 14.683], [-3.93, 2.355, 14.729], [-5.735, 3.861, 15.69], [-1.433, 2.364, 15.7], [-1.418, 5.383, 15.682], [-5.755, 0.668, 15.702], [-7.627, 2.304, 16.591], [-3.274, 3.866, 16.6], [-3.294, 0.764, 16.588], [-7.605, 5.338, 16.607], [-5.107, 2.276, 17.564], [-0.8, 3.861, 17.587], [-0.787, 0.771, 17.588], [-5.12, 5.363, 17.61], [-6.957, 0.782, 18.532], [-2.626, 2.288, 18.504], [-6.962, 3.812, 18.531], [-2.643, 5.383, 18.559], [-4.479, 0.778, 19.551], [-0.156, 2.304, 19.54], [-4.475, 3.821, 19.535], [-0.152, 5.364, 19.552], [-2.017, 0.797, 20.511], [-6.336, 2.316, 20.499], [-2.015, 3.813, 20.5], [-6.34, 5.341, 20.509], [-8.198, 0.785, 21.522], [-3.878, 2.312, 21.531], [-8.203, 3.812, 21.523], [-3.871, 5.352, 21.505], [-5.74, 0.776, 22.477], [-1.413, 2.303, 22.49], [-5.732, 3.832, 22.48], [-1.415, 5.35, 22.474], [-3.251, 0.778, 23.474], [-7.587, 2.318, 23.514], [-3.263, 3.835, 23.515], [-7.57, 5.336, 23.474]]}}, {"contact_face": "(001)", "contact_strains_percent": [3.1, -2.8], "area_angstrom2": 79.3, "formula": "Ni66Ta32Te36Zn36", "electron_barrier_eV": 0.73, "hole_barrier_eV": 1.23, "interface_energy_J_per_m2": 1.26, "k_mesh": [4, 2, 1], "largest_force_eV_per_angstrom": 0.056, "relaxation_settled": true, "thickest_mixed_layer_angstrom": 0.0, "contact_atoms": 98, "contact_atoms_over_3.6_angstrom_from_the_semiconductors": 68, "structure_from_the_learned_potential": {"lattice_angstrom": [[0.0, 6.115, 0.0], [-12.971, 0.0, 0.0], [1.619, 1.513, 41.732]], "species": ["Ni", "Ni", "Ni", "Ni", "Ni", "Ni", "Ni", "Ni", "Ta", "Ta", "Ta", "Ta", "Ta", "Ta", "Ta", "Ta", "Ni", "Ni", "Ni", "Ni", "Ni", "Ni", "Ni", "Ni", "Ni", "Zn", "Zn", "Zn", "Te", "Te", "Te", "Te", "Te", "Zn", "Te", "Zn", "Zn", "Te", "Zn", "Zn", "Zn", "Te", "Te", "Te", "Te", "Te", "Zn", "Zn", "Zn", "Te", "Te", "Te", "Zn", "Zn", "Zn", "Te", "Te", "Te", "Zn", "Zn", "Zn", "Te", "Te", "Te", "Zn", "Zn", "Zn", "Te", "Te", "Te", "Zn", "Zn", "Zn", "Te", "Te", "Te", "Zn", "Zn", "Zn", "Te", "Te", "Zn", "Zn", "Zn", "Te", "Zn", "Zn", "Te", "Zn", "Te", "Te", "Te", "Te", "Te", "Zn", "Zn", "Zn", "Ni", "Ni", "Ni", "Ni", "Ni", "Ni", "Ni", "Ni", "Ni", "Ta", "Ta", "Ta", "Ta", "Ta", "Ta", "Ta", "Ta", "Ni", "Ni", "Ni", "Ni", "Ni", "Ni", "Ni", "Ni", "Ni", "Ni", "Ni", "Ni", "Ni", "Ni", "Ni", "Ni", "Ta", "Ta", "Ta", "Ta", "Ta", "Ta", "Ta", "Ta", "Ni", "Ni", "Ni", "Ni", "Ni", "Ni", "Ni", "Ni", "Ni", "Ni", "Ni", "Ni", "Ni", "Ni", "Ni", "Ni", "Ta", "Ta", "Ta", "Ta", "Ta", "Ta", "Ta", "Ta", "Ni", "Ni", "Ni", "Ni", "Ni", "Ni", "Ni", "Ni"], "cartesian_positions_angstrom": [[-4.834, 3.356, -16.298], [-8.136, 3.356, -16.3], [-4.855, 0.455, -16.298], [-8.116, 0.456, -16.299], [-1.662, 3.355, -16.26], [-11.307, 3.355, -16.261], [-1.648, 0.442, -16.256], [-11.32, 0.442, -16.257], [-12.969, 4.934, -15.079], [-6.484, 4.957, -15.093], [-3.295, 4.966, -15.046], [-9.673, 4.966, -15.048], [-6.484, 1.922, -15.02], [-12.968, 1.895, -14.957], [-3.238, 1.899, -14.908], [-9.729, 1.9, -14.911], [-7.972, 0.261, -13.707], [-4.997, 0.262, -13.706], [-4.952, 3.552, -13.692], [-8.015, 3.554, -13.695], [-1.577, 0.151, -13.666], [-11.389, 0.151, -13.665], [-1.677, 3.617, -13.66], [-11.29, 3.616, -13.661], [-12.968, 1.961, -12.557], [-9.585, 5.027, -12.323], [-3.383, 5.032, -12.323], [-12.969, 4.925, -12.288], [-6.485, 1.851, -12.153], [-10.53, 1.846, -11.966], [-2.439, 1.846, -11.967], [-8.658, 4.675, -9.784], [-4.309, 4.673, -9.784], [-6.485, 3.173, -9.736], [-12.969, 4.544, -9.664], [-10.76, 3.126, -9.517], [-2.206, 3.125, -9.518], [-6.486, 1.57, -7.629], [-8.619, 6.123, -7.547], [-4.35, 6.123, -7.546], [-12.97, 6.116, -7.536], [-10.797, 1.484, -7.529], [-2.173, 1.484, -7.529], [0.0, 4.586, -5.405], [-8.647, 4.586, -5.405], [-4.324, 4.586, -5.405], [-10.809, 3.057, -5.405], [-6.486, 3.057, -5.405], [-2.162, 3.057, -5.405], [-10.809, 1.529, -3.243], [-6.486, 1.529, -3.243], [-2.162, 1.529, -3.243], [-8.647, 0.0, -3.243], [-4.324, 0.0, -3.243], [0.0, 0.0, -3.243], [-8.647, 4.586, -1.081], [-4.324, 4.586, -1.081], [0.0, 4.586, -1.081], [-6.486, 3.057, -1.081], [-2.162, 3.057, -1.081], [-10.809, 3.057, -1.081], [-6.486, 1.529, 1.081], [-2.162, 1.529, 1.081], [-10.809, 1.529, 1.081], [-4.324, 0.0, 1.081], [0.0, 0.0, 1.081], [-8.647, 0.0, 1.081], [-4.324, 4.586, 3.243], [0.0, 4.586, 3.243], [-8.647, 4.586, 3.243], [-2.162, 3.057, 3.243], [-10.809, 3.057, 3.243], [-6.486, 3.057, 3.243], [-2.162, 1.529, 5.405], [-10.809, 1.529, 5.405], [-6.486, 1.529, 5.405], [0.0, 0.0, 5.405], [-8.647, 0.0, 5.405], [-4.324, 0.0, 5.405], [-8.658, 4.537, 7.525], [-4.31, 4.538, 7.526], [-6.484, 3.057, 7.538], [-10.837, 3.063, 7.549], [-2.132, 3.062, 7.55], [-12.971, 4.626, 7.629], [-4.27, 0.063, 9.515], [-8.686, 0.062, 9.516], [-6.479, 1.48, 9.66], [-12.966, 0.11, 9.74], [-10.79, 1.608, 9.783], [-2.17, 1.61, 9.784], [-8.921, 4.89, 11.959], [-4.049, 4.891, 11.961], [-12.97, 4.896, 12.151], [-6.486, 1.824, 12.293], [-3.105, 1.974, 12.323], [-9.866, 1.977, 12.322], [-6.484, 5.049, 12.561], [-8.049, 3.2, 13.662], [-4.786, 0.548, 13.661], [-8.185, 0.548, 13.661], [-4.923, 3.2, 13.661], [-1.544, 0.489, 13.692], [-11.425, 0.49, 13.692], [-1.487, 3.31, 13.706], [-11.485, 3.311, 13.706], [-3.245, 4.946, 14.911], [-9.725, 4.946, 14.912], [-6.485, 4.941, 14.96], [0.001, 4.973, 15.021], [-9.78, 1.903, 15.047], [-3.188, 1.903, 15.047], [-12.97, 1.889, 15.089], [-6.486, 1.861, 15.078], [-8.132, 3.486, 16.258], [-4.841, 3.484, 16.257], [-4.821, 0.287, 16.262], [-8.15, 0.287, 16.263], [-1.624, 3.503, 16.298], [-11.346, 3.501, 16.299], [-1.65, 0.287, 16.299], [-11.318, 0.288, 16.3], [-9.724, 4.936, 17.597], [-6.488, 4.954, 17.585], [-3.248, 4.936, 17.595], [0.001, 4.96, 17.631], [-9.73, 1.898, 17.603], [-6.488, 1.884, 17.594], [-3.242, 1.897, 17.6], [-0.0, 1.882, 17.597], [-11.35, 3.42, 18.916], [-8.105, 3.419, 18.896], [-4.867, 3.42, 18.893], [-1.619, 3.42, 18.913], [-11.343, 0.358, 18.916], [-8.111, 0.357, 18.897], [-4.862, 0.357, 18.895], [-1.625, 0.358, 18.914], [-9.726, 4.942, 20.209], [-6.489, 4.948, 20.196], [-3.244, 4.944, 20.203], [0.002, 4.948, 20.221], [-9.726, 1.891, 20.207], [-6.488, 1.885, 20.196], [-3.247, 1.889, 20.202], [0.003, 1.886, 20.209], [-11.35, 3.417, 21.535], [-8.11, 3.415, 21.522], [-4.869, 3.419, 21.511], [-1.62, 3.414, 21.527], [-11.348, 0.359, 21.535], [-8.113, 0.361, 21.523], [-4.867, 0.357, 21.522], [-1.62, 0.363, 21.529], [0.003, 1.889, 22.835], [-9.729, 1.889, 22.833], [-6.486, 1.889, 22.813], [-3.244, 1.89, 22.816], [-0.001, 4.941, 22.836], [-9.726, 4.94, 22.832], [-6.491, 4.942, 22.812], [-3.238, 4.942, 22.815], [-11.349, 3.42, 24.146], [-8.112, 3.406, 24.132], [-4.865, 3.425, 24.1], [-1.617, 3.406, 24.135], [-11.348, 0.354, 24.136], [-8.108, 0.363, 24.128], [-4.866, 0.351, 24.132], [-1.622, 0.364, 24.13]]}, "structure_relaxed_in_r2scan": {"lattice_angstrom": [[0.0, 6.115, 0.0], [-12.971, 0.0, 0.0], [1.621, 1.513, 41.727]], "species": ["Ni", "Ni", "Ni", "Ni", "Ni", "Ni", "Ni", "Ni", "Ta", "Ta", "Ta", "Ta", "Ta", "Ta", "Ta", "Ta", "Ni", "Ni", "Ni", "Ni", "Ni", "Ni", "Ni", "Ni", "Ni", "Zn", "Zn", "Zn", "Te", "Te", "Te", "Te", "Te", "Zn", "Te", "Zn", "Zn", "Te", "Zn", "Zn", "Zn", "Te", "Te", "Te", "Te", "Te", "Zn", "Zn", "Zn", "Te", "Te", "Te", "Zn", "Zn", "Zn", "Te", "Te", "Te", "Zn", "Zn", "Zn", "Te", "Te", "Te", "Zn", "Zn", "Zn", "Te", "Te", "Te", "Zn", "Zn", "Zn", "Te", "Te", "Te", "Zn", "Zn", "Zn", "Te", "Te", "Zn", "Zn", "Zn", "Te", "Zn", "Zn", "Te", "Zn", "Te", "Te", "Te", "Te", "Te", "Zn", "Zn", "Zn", "Ni", "Ni", "Ni", "Ni", "Ni", "Ni", "Ni", "Ni", "Ni", "Ta", "Ta", "Ta", "Ta", "Ta", "Ta", "Ta", "Ta", "Ni", "Ni", "Ni", "Ni", "Ni", "Ni", "Ni", "Ni", "Ni", "Ni", "Ni", "Ni", "Ni", "Ni", "Ni", "Ni", "Ta", "Ta", "Ta", "Ta", "Ta", "Ta", "Ta", "Ta", "Ni", "Ni", "Ni", "Ni", "Ni", "Ni", "Ni", "Ni", "Ni", "Ni", "Ni", "Ni", "Ni", "Ni", "Ni", "Ni", "Ta", "Ta", "Ta", "Ta", "Ta", "Ta", "Ta", "Ta", "Ni", "Ni", "Ni", "Ni", "Ni", "Ni", "Ni", "Ni"], "cartesian_positions_angstrom": [[-4.837, 3.387, -16.32], [-8.136, 3.387, -16.321], [-4.863, 0.428, -16.318], [-8.108, 0.427, -16.319], [-1.649, 3.36, -16.271], [-11.32, 3.36, -16.273], [-1.632, 0.437, -16.267], [-11.338, 0.44, -16.266], [-12.97, 4.939, -15.043], [-6.485, 4.963, -15.068], [-3.29, 4.971, -15.05], [-9.681, 4.97, -15.051], [-6.486, 1.922, -15.069], [-12.97, 1.898, -14.946], [-3.253, 1.907, -14.963], [-9.717, 1.906, -14.963], [-7.991, 0.296, -13.715], [-4.981, 0.298, -13.714], [-4.96, 3.514, -13.718], [-8.01, 3.514, -13.718], [-1.613, 0.165, -13.675], [-11.356, 0.164, -13.675], [-1.67, 3.614, -13.681], [-11.3, 3.614, -13.682], [-12.971, 1.96, -12.512], [-9.568, 5.01, -12.332], [-3.402, 5.011, -12.331], [-12.971, 4.934, -12.28], [-6.486, 1.889, -12.175], [-10.542, 1.873, -11.991], [-2.428, 1.872, -11.99], [-8.676, 4.669, -9.781], [-4.293, 4.668, -9.78], [-6.485, 3.176, -9.744], [-12.971, 4.545, -9.664], [-10.77, 3.123, -9.513], [-2.2, 3.122, -9.514], [-6.485, 1.57, -7.618], [-8.62, 6.121, -7.566], [-4.351, 6.121, -7.566], [-12.971, 6.112, -7.552], [-10.8, 1.478, -7.512], [-2.17, 1.477, -7.512], [0.0, 4.586, -5.405], [-8.647, 4.586, -5.405], [-4.324, 4.586, -5.405], [-10.809, 3.057, -5.405], [-6.486, 3.057, -5.405], [-2.162, 3.057, -5.405], [-10.809, 1.529, -3.243], [-6.486, 1.529, -3.243], [-2.162, 1.529, -3.243], [-8.647, 0.0, -3.243], [-4.324, 0.0, -3.243], [0.0, 0.0, -3.243], [-8.647, 4.586, -1.081], [-4.324, 4.586, -1.081], [0.0, 4.586, -1.081], [-6.486, 3.057, -1.081], [-2.162, 3.057, -1.081], [-10.809, 3.057, -1.081], [-6.486, 1.529, 1.081], [-2.162, 1.529, 1.081], [-10.809, 1.529, 1.081], [-4.324, 0.0, 1.081], [0.0, 0.0, 1.081], [-8.647, 0.0, 1.081], [-4.324, 4.586, 3.243], [0.0, 4.586, 3.243], [-8.647, 4.586, 3.243], [-2.162, 3.057, 3.243], [-10.809, 3.057, 3.243], [-6.486, 3.057, 3.243], [-2.162, 1.529, 5.405], [-10.809, 1.529, 5.405], [-6.486, 1.529, 5.405], [0.0, 0.0, 5.405], [-8.647, 0.0, 5.405], [-4.324, 0.0, 5.405], [-8.655, 4.532, 7.51], [-4.314, 4.532, 7.51], [-6.485, 3.054, 7.553], [-10.836, 3.061, 7.568], [-2.133, 3.061, 7.568], [-12.97, 4.625, 7.617], [-4.282, 0.06, 9.514], [-8.682, 0.059, 9.514], [-6.482, 1.483, 9.664], [-12.968, 0.113, 9.746], [-10.776, 1.604, 9.78], [-2.188, 1.605, 9.781], [-8.912, 4.916, 11.988], [-4.059, 4.917, 11.989], [-12.971, 4.938, 12.175], [-6.485, 1.844, 12.283], [-3.082, 1.946, 12.331], [-9.887, 1.947, 12.331], [-6.486, 5.036, 12.516], [-8.095, 3.211, 13.674], [-4.807, 0.545, 13.683], [-8.165, 0.545, 13.683], [-4.875, 3.211, 13.674], [-1.53, 0.446, 13.719], [-11.44, 0.446, 13.72], [-1.505, 3.348, 13.714], [-11.465, 3.348, 13.714], [-3.231, 4.953, 14.965], [-9.739, 4.953, 14.965], [-6.486, 4.944, 14.947], [0.0, 4.971, 15.069], [-9.776, 1.906, 15.053], [-3.195, 1.905, 15.052], [-12.971, 1.895, 15.066], [-6.485, 1.866, 15.044], [-8.115, 3.482, 16.267], [-4.856, 3.484, 16.265], [-4.834, 0.291, 16.275], [-8.138, 0.292, 16.274], [-1.617, 3.472, 16.32], [-11.352, 3.475, 16.321], [-1.652, 0.319, 16.32], [-11.319, 0.317, 16.321], [-9.724, 4.934, 17.58], [-6.488, 4.956, 17.578], [-3.244, 4.931, 17.577], [-0.0, 4.969, 17.618], [-9.716, 1.904, 17.599], [-6.486, 1.883, 17.573], [-3.257, 1.908, 17.597], [0.002, 1.878, 17.595], [-11.351, 3.422, 18.916], [-8.102, 3.422, 18.894], [-4.872, 3.424, 18.89], [-1.617, 3.42, 18.915], [-11.34, 0.361, 18.92], [-8.11, 0.359, 18.895], [-4.863, 0.356, 18.893], [-1.63, 0.363, 18.916], [-9.725, 4.942, 20.212], [-6.491, 4.956, 20.204], [-3.241, 4.941, 20.205], [-0.0, 4.957, 20.223], [-9.727, 1.896, 20.216], [-6.483, 1.881, 20.198], [-3.254, 1.896, 20.21], [0.008, 1.881, 20.218], [-11.353, 3.422, 21.525], [-8.103, 3.409, 21.516], [-4.873, 3.422, 21.505], [-1.615, 3.41, 21.523], [-11.344, 0.356, 21.531], [-8.117, 0.369, 21.512], [-4.864, 0.358, 21.51], [-1.618, 0.369, 21.518], [0.006, 1.892, 22.836], [-9.734, 1.894, 22.835], [-6.486, 1.889, 22.809], [-3.245, 1.892, 22.813], [-0.0, 4.943, 22.836], [-9.726, 4.941, 22.833], [-6.495, 4.947, 22.811], [-3.236, 4.945, 22.811], [-11.35, 3.427, 24.15], [-8.109, 3.403, 24.148], [-4.867, 3.432, 24.109], [-1.618, 3.406, 24.15], [-11.347, 0.348, 24.156], [-8.122, 0.374, 24.129], [-4.864, 0.351, 24.132], [-1.61, 0.37, 24.132]]}}, {"contact_face": "(112)", "contact_strains_percent": [2.6, -3.4], "area_angstrom2": 79.3, "formula": "Ni55Ta24Te41Zn39", "electron_barrier_eV": 1.08, "hole_barrier_eV": 0.88, "interface_energy_J_per_m2": 1.17, "rough_electron_barriers_at_the_semiconductors_upper_and_lower_faces_from_the_field_in_its_middle_eV": [1.01, 1.14], "k_mesh": [4, 2, 1], "largest_force_eV_per_angstrom": 0.055, "relaxation_settled": true, "thickest_mixed_layer_angstrom": 0.0, "contact_atoms": 79, "contact_atoms_over_3.6_angstrom_from_the_semiconductors": 46, "structure_from_the_learned_potential": {"lattice_angstrom": [[0.0, 6.115, 0.0], [-12.971, 0.0, 0.0], [3.045, -1.772, 42.459]], "species": ["Ta", "Ta", "Ta", "Ta", "Ni", "Ni", "Ni", "Ni", "Ni", "Ni", "Ni", "Ni", "Ta", "Ta", "Ta", "Ta", "Ni", "Ni", "Ni", "Ni", "Ni", "Ni", "Ni", "Ni", "Zn", "Zn", "Zn", "Te", "Te", "Te", "Te", "Te", "Te", "Te", "Te", "Zn", "Zn", "Zn", "Zn", "Zn", "Zn", "Te", "Te", "Te", "Te", "Te", "Te", "Zn", "Zn", "Zn", "Te", "Te", "Te", "Zn", "Zn", "Zn", "Te", "Te", "Te", "Zn", "Zn", "Zn", "Te", "Te", "Te", "Zn", "Zn", "Zn", "Te", "Te", "Te", "Zn", "Zn", "Zn", "Te", "Te", "Te", "Zn", "Zn", "Zn", "Zn", "Zn", "Te", "Zn", "Te", "Te", "Te", "Zn", "Te", "Zn", "Zn", "Te", "Zn", "Zn", "Zn", "Te", "Te", "Te", "Te", "Te", "Te", "Zn", "Zn", "Zn", "Ni", "Ni", "Ni", "Ni", "Ni", "Ni", "Ni", "Ta", "Ta", "Ta", "Ta", "Ni", "Ni", "Ni", "Ni", "Ni", "Ni", "Ni", "Ni", "Ta", "Ta", "Ta", "Ta", "Ni", "Ni", "Ni", "Ni", "Ni", "Ni", "Ni", "Ni", "Ta", "Ta", "Ta", "Ta", "Ni", "Ni", "Ni", "Ni", "Ni", "Ni", "Ni", "Ni", "Ta", "Ta", "Ta", "Ta", "Ni", "Ni", "Ni", "Ni", "Ni", "Ni", "Ni", "Ni"], "cartesian_positions_angstrom": [[-9.127, 4.996, -18.378], [-2.636, 4.978, -18.348], [-12.371, 1.935, -18.351], [-5.874, 1.929, -18.354], [-8.213, 1.117, -17.534], [-1.731, 1.086, -17.487], [-4.951, 4.159, -17.503], [-11.445, 4.172, -17.479], [-0.995, 3.532, -17.169], [-10.736, 0.51, -17.197], [-7.489, 3.547, -17.187], [-4.24, 0.468, -17.164], [-6.586, 5.78, -16.291], [-9.793, 2.737, -16.276], [-0.059, 5.796, -16.229], [-3.358, 2.692, -16.212], [-9.084, 5.163, -15.942], [-5.828, 2.101, -15.902], [-2.537, 5.128, -15.853], [-12.299, 2.095, -15.831], [-4.996, 4.3, -14.976], [-8.139, 1.234, -14.984], [-1.702, 1.236, -14.962], [-11.384, 4.34, -14.915], [-4.171, 0.408, -14.702], [-10.507, 0.553, -14.716], [-7.423, 3.573, -14.704], [-0.898, 3.581, -14.48], [-6.649, 5.845, -13.467], [-9.706, 2.909, -13.441], [-12.737, 0.385, -13.42], [-4.02, 2.624, -13.374], [-0.009, 4.683, -9.887], [-4.329, 4.726, -9.903], [-8.652, 4.719, -9.897], [-10.805, 3.482, -9.195], [-2.186, 3.481, -9.196], [-6.488, 3.502, -9.198], [-12.972, 6.064, -7.628], [-8.646, 6.072, -7.624], [-4.33, 6.072, -7.627], [-6.49, 1.507, -7.548], [-10.813, 1.493, -7.545], [-2.165, 1.492, -7.544], [0.0, 4.586, -5.405], [-8.647, 4.586, -5.405], [-4.324, 4.586, -5.405], [-10.809, 3.057, -5.405], [-6.486, 3.057, -5.405], [-2.162, 3.057, -5.405], [-10.809, 1.529, -3.243], [-6.486, 1.529, -3.243], [-2.162, 1.529, -3.243], [-8.647, 0.0, -3.243], [-4.324, 0.0, -3.243], [0.0, 0.0, -3.243], [-8.647, 4.586, -1.081], [-4.324, 4.586, -1.081], [0.0, 4.586, -1.081], [-6.486, 3.057, -1.081], [-2.162, 3.057, -1.081], [-10.809, 3.057, -1.081], [-6.486, 1.529, 1.081], [-2.162, 1.529, 1.081], [-10.809, 1.529, 1.081], [-4.324, 0.0, 1.081], [0.0, 0.0, 1.081], [-8.647, 0.0, 1.081], [-4.324, 4.586, 3.243], [0.0, 4.586, 3.243], [-8.647, 4.586, 3.243], [-2.162, 3.057, 3.243], [-10.809, 3.057, 3.243], [-6.486, 3.057, 3.243], [-2.162, 1.529, 5.405], [-10.809, 1.529, 5.405], [-6.486, 1.529, 5.405], [0.0, 0.0, 5.405], [-8.647, 0.0, 5.405], [-4.324, 0.0, 5.405], [-6.477, 3.106, 7.489], [-10.83, 3.062, 7.546], [-8.664, 4.584, 7.567], [-2.15, 3.041, 7.572], [-4.299, 4.598, 7.593], [-0.011, 4.6, 7.615], [-6.484, 1.49, 9.567], [-8.669, 6.128, 9.711], [-10.83, 1.521, 9.712], [-4.296, 0.026, 9.75], [-12.964, 6.099, 9.806], [-2.136, 1.55, 9.797], [-6.504, 3.262, 11.436], [-10.817, 3.08, 11.801], [-2.162, 3.202, 11.846], [-8.681, 4.63, 11.902], [-4.352, 4.654, 11.961], [-12.943, 4.666, 12.103], [-6.506, 1.627, 13.623], [-10.914, 1.705, 14.201], [-2.135, 1.967, 14.378], [-5.122, 5.097, 14.626], [-11.858, 5.141, 14.696], [-7.996, 4.475, 14.63], [-8.494, 2.087, 14.992], [-1.275, 4.314, 15.065], [-4.512, 1.346, 15.111], [-6.965, 0.311, 15.803], [-0.575, 0.47, 15.872], [-10.128, 3.67, 15.873], [-3.639, 3.56, 15.909], [-6.236, 2.921, 16.231], [-9.516, 6.146, 16.285], [-12.66, 2.936, 16.304], [-2.948, 5.979, 16.343], [-5.286, 5.15, 17.147], [-11.821, 5.202, 17.168], [-2.029, 2.134, 17.26], [-8.536, 2.161, 17.35], [-7.865, 4.597, 17.389], [-4.577, 1.506, 17.573], [-1.32, 4.545, 17.583], [-11.064, 1.503, 17.648], [-6.886, 0.655, 18.363], [-10.15, 3.779, 18.39], [-0.412, 0.681, 18.41], [-3.671, 3.726, 18.408], [-9.386, 0.048, 18.798], [-6.227, 3.094, 18.748], [-2.936, 0.019, 18.833], [-12.655, 3.1, 18.819], [-8.486, 2.197, 19.81], [-5.267, 5.251, 19.735], [-2.008, 2.194, 19.783], [-11.724, 5.278, 19.762], [-7.773, 4.604, 20.177], [-4.533, 1.546, 20.21], [-1.273, 4.603, 20.224], [-10.996, 1.563, 20.231], [-10.096, 3.795, 21.073], [-6.855, 0.723, 21.053], [-3.617, 3.788, 21.044], [-0.363, 0.728, 21.075], [-9.37, 0.11, 21.425], [-6.136, 3.166, 21.396], [-2.878, 0.107, 21.435], [-12.606, 3.164, 21.444], [-8.458, 2.351, 22.297], [-5.217, 5.403, 22.266], [-1.971, 2.344, 22.29], [-11.695, 5.403, 22.296], [-10.966, 1.691, 22.747], [-7.737, 4.756, 22.705], [-4.493, 1.691, 22.721], [-1.234, 4.748, 22.739], [-10.043, 3.867, 23.683], [-6.82, 0.814, 23.646], [-3.564, 3.871, 23.636], [-0.309, 0.804, 23.688]]}, "structure_relaxed_in_r2scan": {"lattice_angstrom": [[0.0, 6.115, 0.0], [-12.971, 0.0, 0.0], [3.01, -1.805, 42.467]], "species": ["Ta", "Ta", "Ta", "Ta", "Ni", "Ni", "Ni", "Ni", "Ni", "Ni", "Ni", "Ni", "Ta", "Ta", "Ta", "Ta", "Ni", "Ni", "Ni", "Ni", "Ni", "Ni", "Ni", "Ni", "Zn", "Zn", "Zn", "Te", "Te", "Te", "Te", "Te", "Te", "Te", "Te", "Zn", "Zn", "Zn", "Zn", "Zn", "Zn", "Te", "Te", "Te", "Te", "Te", "Te", "Zn", "Zn", "Zn", "Te", "Te", "Te", "Zn", "Zn", "Zn", "Te", "Te", "Te", "Zn", "Zn", "Zn", "Te", "Te", "Te", "Zn", "Zn", "Zn", "Te", "Te", "Te", "Zn", "Zn", "Zn", "Te", "Te", "Te", "Zn", "Zn", "Zn", "Zn", "Zn", "Te", "Zn", "Te", "Te", "Te", "Zn", "Te", "Zn", "Zn", "Te", "Zn", "Zn", "Zn", "Te", "Te", "Te", "Te", "Te", "Te", "Zn", "Zn", "Zn", "Ni", "Ni", "Ni", "Ni", "Ni", "Ni", "Ni", "Ta", "Ta", "Ta", "Ta", "Ni", "Ni", "Ni", "Ni", "Ni", "Ni", "Ni", "Ni", "Ta", "Ta", "Ta", "Ta", "Ni", "Ni", "Ni", "Ni", "Ni", "Ni", "Ni", "Ni", "Ta", "Ta", "Ta", "Ta", "Ni", "Ni", "Ni", "Ni", "Ni", "Ni", "Ni", "Ni", "Ta", "Ta", "Ta", "Ta", "Ni", "Ni", "Ni", "Ni", "Ni", "Ni", "Ni", "Ni"], "cartesian_positions_angstrom": [[-9.103, 5.006, -18.355], [-2.616, 4.984, -18.333], [-12.344, 1.934, -18.338], [-5.854, 1.932, -18.341], [-8.211, 1.155, -17.577], [-1.732, 1.112, -17.516], [-4.942, 4.201, -17.551], [-11.458, 4.202, -17.538], [-0.994, 3.533, -17.166], [-10.734, 0.505, -17.167], [-7.478, 3.551, -17.19], [-4.222, 0.472, -17.139], [-6.597, 5.783, -16.325], [-9.8, 2.746, -16.303], [-0.064, 5.812, -16.247], [-3.385, 2.701, -16.235], [-9.088, 5.138, -15.937], [-5.835, 2.067, -15.914], [-2.565, 5.125, -15.852], [-12.326, 2.081, -15.836], [-5.011, 4.272, -15.02], [-8.159, 1.23, -15.025], [-1.724, 1.231, -14.984], [-11.367, 4.322, -14.976], [-4.204, 0.399, -14.699], [-10.535, 0.539, -14.712], [-7.417, 3.563, -14.73], [-0.896, 3.578, -14.509], [-6.654, 5.83, -13.478], [-9.646, 2.862, -13.431], [-12.754, 0.397, -13.394], [-3.976, 2.608, -13.383], [-0.011, 4.668, -9.877], [-4.328, 4.732, -9.893], [-8.658, 4.72, -9.882], [-10.804, 3.469, -9.19], [-2.19, 3.47, -9.194], [-6.488, 3.499, -9.204], [-12.976, 6.055, -7.64], [-8.646, 6.068, -7.629], [-4.334, 6.07, -7.632], [-6.49, 1.508, -7.545], [-10.813, 1.486, -7.533], [-2.167, 1.488, -7.535], [0.0, 4.586, -5.405], [-8.647, 4.586, -5.405], [-4.324, 4.586, -5.405], [-10.809, 3.057, -5.405], [-6.486, 3.057, -5.405], [-2.162, 3.057, -5.405], [-10.809, 1.529, -3.243], [-6.486, 1.529, -3.243], [-2.162, 1.529, -3.243], [-8.647, 0.0, -3.243], [-4.324, 0.0, -3.243], [0.0, 0.0, -3.243], [-8.647, 4.586, -1.081], [-4.324, 4.586, -1.081], [0.0, 4.586, -1.081], [-6.486, 3.057, -1.081], [-2.162, 3.057, -1.081], [-10.809, 3.057, -1.081], [-6.486, 1.529, 1.081], [-2.162, 1.529, 1.081], [-10.809, 1.529, 1.081], [-4.324, 0.0, 1.081], [0.0, 0.0, 1.081], [-8.647, 0.0, 1.081], [-4.324, 4.586, 3.243], [0.0, 4.586, 3.243], [-8.647, 4.586, 3.243], [-2.162, 3.057, 3.243], [-10.809, 3.057, 3.243], [-6.486, 3.057, 3.243], [-2.162, 1.529, 5.405], [-10.809, 1.529, 5.405], [-6.486, 1.529, 5.405], [0.0, 0.0, 5.405], [-8.647, 0.0, 5.405], [-4.324, 0.0, 5.405], [-6.476, 3.109, 7.496], [-10.83, 3.07, 7.547], [-8.661, 4.586, 7.556], [-2.15, 3.043, 7.579], [-4.296, 4.601, 7.587], [-0.012, 4.603, 7.606], [-6.49, 1.494, 9.567], [-8.67, 6.12, 9.719], [-10.822, 1.522, 9.69], [-4.305, 0.028, 9.762], [-12.957, 6.103, 9.816], [-2.139, 1.548, 9.792], [-6.517, 3.257, 11.453], [-10.802, 3.079, 11.781], [-2.156, 3.2, 11.85], [-8.679, 4.64, 11.901], [-4.362, 4.654, 11.961], [-12.925, 4.667, 12.088], [-6.52, 1.613, 13.631], [-10.903, 1.714, 14.157], [-2.16, 1.978, 14.371], [-5.15, 5.098, 14.607], [-11.853, 5.158, 14.694], [-8.019, 4.449, 14.653], [-8.496, 2.071, 15.03], [-1.299, 4.352, 15.082], [-4.536, 1.354, 15.151], [-6.975, 0.294, 15.798], [-0.534, 0.511, 15.879], [-10.156, 3.665, 15.881], [-3.643, 3.552, 15.887], [-6.22, 2.922, 16.251], [-9.505, 6.156, 16.306], [-12.647, 2.947, 16.334], [-2.918, 5.976, 16.354], [-5.253, 5.148, 17.109], [-11.823, 5.197, 17.166], [-2.021, 2.152, 17.228], [-8.55, 2.18, 17.365], [-7.866, 4.582, 17.424], [-4.552, 1.48, 17.6], [-1.289, 4.537, 17.613], [-11.054, 1.483, 17.663], [-6.884, 0.665, 18.334], [-10.151, 3.802, 18.395], [-0.415, 0.699, 18.402], [-3.669, 3.74, 18.384], [-9.347, 0.047, 18.844], [-6.205, 3.081, 18.777], [-2.901, 0.016, 18.854], [-12.632, 3.094, 18.857], [-8.496, 2.234, 19.791], [-5.265, 5.287, 19.678], [-2.02, 2.228, 19.746], [-11.733, 5.318, 19.726], [-7.749, 4.598, 20.207], [-4.513, 1.546, 20.232], [-1.253, 4.598, 20.247], [-10.972, 1.565, 20.26], [-10.11, 3.818, 21.043], [-6.871, 0.74, 20.998], [-3.626, 3.809, 21.006], [-0.379, 0.752, 21.034], [-9.363, 0.086, 21.469], [-6.125, 3.137, 21.449], [-2.881, 0.076, 21.462], [-12.593, 3.142, 21.488], [-8.479, 2.35, 22.287], [-5.241, 5.4, 22.247], [-1.998, 2.334, 22.274], [-11.724, 5.404, 22.286], [-10.962, 1.656, 22.788], [-7.728, 4.733, 22.741], [-4.486, 1.657, 22.754], [-1.237, 4.712, 22.775], [-10.084, 3.866, 23.665], [-6.846, 0.813, 23.624], [-3.606, 3.863, 23.606], [-0.346, 0.794, 23.667]]}}], "notes_on_the_results": {"notes": ["the search could add or remove atoms at the chemical potentials given, as if from a reservoir, and the interface energy includes what that gained; had the two crystals been their only source, with pure elements left over, the same cells would give 1.45 J/m², or less if those elements reacted in turn", "the calculated gap is 0.2 to 0.4 eV narrower than the measured one"]}, "run_times": ["structure search with the learned potential PET-MAD, 3 runs (110 to 170 atoms): 778 to 1,239 s each on 16 vCPUs (AMD EPYC).", "r²SCAN relaxation in our DFT code, 3 runs (110 to 170 atoms): 131 to 385 s each on 16 vCPUs (AMD EPYC).", "r²SCAN single point in our DFT code (110 atoms): 875 s on 16 vCPUs (AMD EPYC).", "r²SCAN single point in our DFT code, 2 runs (159 to 170 atoms): 134 to 328 s each on 60 vCPUs (AMD EPYC)."]}